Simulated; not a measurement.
{"formula": "La2MgIr3P4", "space_group": "P-4m2", "property": "Bader charges", "method": {"name": "r²SCAN, with Bader's analysis of the density", "program": "our DFT code", "known_error": "In our tests on over 100 crystals, our DFT code's and VASP's mean charges of an element differed by 0.01 e in the median, and by about 0.3 e at most, in perchlorates, where our DFT code's match a calculation with all the electrons."}, "notes": ["Sites are numbered by element in the order of the structure's list, and are given only where an element's atoms differ by 0.05 e or more.", "A Bader charge is not an oxidation state: in a salt it's usually smaller, and in an alloy it also counts how the atoms share the space.", "Our own script averages the atoms' charges, and gives any maximum of the density on a bond between two like atoms of a non-metal or metalloid to those atoms.", "Electrons between the atoms, as in an electride, count as an atom's unless the density has a maximum there.", "The values leave out spin–orbit coupling."], "structure": {"cell": {"a": 4.245, "c": 9.836}, "sites": [["La", "2g", 0, 0.5, 0.2628], ["Mg", "1a", 0, 0, 0], ["Ir", "1b", 0.5, 0.5, 0], ["Ir", "2g", 0, 0.5, 0.6059], ["P", "1c", 0.5, 0.5, 0.5], ["P", "1d", 0, 0, 0.5], ["P", "2g", 0, 0.5, 0.8555]], "relaxed_in": "r²SCAN", "starting_structure": "a calculated one from the Alexandria database"}, "values": {"mean_charges_e": {"La": 1.59, "Mg": 1.63, "Ir": -0.77, "P": -0.62}, "charges_of_unlike_sites_e": {"Ir1": -0.99, "Ir2": -0.66, "P1": -0.16, "P2": -0.17, "P3": -1.08}, "mean_basin_volumes_Å3": {"La": 20.0, "Mg": 5.5, "Ir": 20.4, "P": 17.6}}, "ground_state": {"method": "r²SCAN", "program": "our DFT code", "energy_above_hull_meV_per_atom": 50, "magnetic_order": "none"}, "run_times": {"this_property": ["Our DFT code, r²SCAN single point with Bader charges (10 atoms, 486 k-points): 29 s on 4 vCPUs (AMD EPYC)."]}}